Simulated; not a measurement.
{"formula": "CaSeO4", "space_group": "Cmce", "property": "orbital make-up of the electronic states", "method": {"name": "r²SCAN, with Löwdin's projections of the states", "program": "our DFT code", "known_error": "In our tests on 61 crystals, our DFT code and VASP agreed within 0.05 eV on a centre and 1 point on a share nine times in ten, but another choice of orbitals often changes a share by 10 to 60% of itself, and typically moves a centre by 0.1 eV, or by 0.3 for an early metal's d and 0.7 for a metal's p."}, "notes": ["Our DFT code projects the states on free atoms' orbitals, made orthogonal by Löwdin's method, and our own script averages over energy, so counts and shares are approximate.", "A shell's centre is the mean energy of the middle 80% of its filled states, over all its element's atoms, and its marks are the means around their 10% and 90% points. Its count includes its share of the bonds, so a formally empty shell has one too.", "What a shell has below the lowest energy that is counted, as in the 2s bands of N, O and F, is left out, so its count can be short.", "Energies are from the valence-band top, and states are counted down to −12 eV. A shell may have gaps between its marks, so its centre is a mean and needn't be a level. Weight in a distant band can pull a mark far out, and the centre too.", "The shares of the highest filled and the lowest empty state are means over any states that are degenerate with them. Those within 0.3 eV can differ, since a flatter band nearby can outweigh that state.", "The empty d shell of Ca is projected on for the shares, and not for the counts.", "The d shell of Ca is wide enough to take in part of the neighbours' states, so its weight in the filled states can be too high.", "These states are calculated without spin–orbit coupling, which would split Se 4p.", "The remaining notes are on the crystal's structure and ground state.", "The gap in r²SCAN is typically 20 to 30% too narrow, by our tests."], "caution": "Some of these results are doubtful; see the notes after them.", "structure": {"cell": {"a": 7.204, "b": 14.414, "c": 6.376}, "sites": [["Ca", "8f", 0, 0.1247, 0.1204], ["Se", "8f", 0, 0.1233, 0.6165], ["O", "8f", 0, 0.0389, 0.7899], ["O", "8f", 0, 0.2184, 0.759], ["O", "16g", 0.1786, 0.1192, 0.4563]], "relaxed_in": "r²SCAN", "starting_structure": "a calculated one from the Materials Project"}, "values": {"filled_shells": {"Se 4p": {"electrons_per_atom": 1.4, "centre_eV": -5.19, "lower_mark_eV": -5.6, "upper_mark_eV": -3.8}, "O 2p": {"electrons_per_atom": 5.0, "centre_eV": -2.03, "lower_mark_eV": -5.6, "upper_mark_eV": -0.4}}, "shares_within_0.3_eV_of_the_valence_band_top_percent": {"O 2p": 98, "Ca 3d": 1, "the rest": 1}, "shares_within_0.3_eV_of_the_conduction_band_bottom_percent": {"O 2p": 31, "Ca 3d": 3, "the rest": 66}, "shares_of_the_highest_filled_state_percent": {"O 2p": 99, "the rest": 1}, "shares_of_the_lowest_empty_state_percent": {"O 2p": 28, "Ca 3d": 3, "the rest": 69}}, "ground_state": {"method": "r²SCAN", "program": "our DFT code", "energy_above_hull_meV_per_atom": 0, "magnetic_order": "none"}, "notes_on_the_results": {"notes": ["The rest of the states lies in shells that aren't named, such as most elements' outer s, or in no orbital, as between the atoms. At the conduction-band bottom it is so large that the named shells are a poor description. Most metals' empty p shells aren't projected on, so their neighbours' counts and shares take in part of that weight."]}, "run_times": {"this_property": ["Our DFT code, r²SCAN single point with density of states, 2 runs (24 atoms, 4×4×4 k-mesh, 9×9×9 k-mesh for the density of states): 35 to 70 s each on 16 vCPUs.", "Of these, the runs added for the analysis of the shells (methods run: r²SCAN) used 9.3 vCPU-minutes.", "Of these, the runs added for the analysis of the band edges (methods run: r²SCAN) used 19 vCPU-minutes.", "A calculation may also rest on runs that weren't added for it."]}}